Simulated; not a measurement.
{"formula": "Co3CrO8", "space_group": "Cc", "property": "band gap", "method": {"name": "HSE06, without phonons or spin–orbit coupling", "program": "dft", "known_error": "In our tests on 44 magnetic insulators of 3d metals, HSE06 missed the measured gap, mostly an edge of absorption, by 0.7 eV on average, and was usually too wide."}, "notes": ["HSE06's band edges were sought on its k-mesh, at points where the ground state's bands lie at or near their edges, and where its own levels pointed to a narrower gap. So a place that symmetry doesn't fix is usually taken from those bands, and is only rough.", "HSE06 can hold up moments and open a false gap in a compound that is really a metal, as many with one d electron or a mixed valence are.", "Coordinates of k are in the reciprocal axes of the conventional cell.", "The remaining notes are on the crystal's structure and ground state.", "r²SCAN+U can choose the wrong magnetic order, or give one to a crystal that really has none.", "With a U, an order of the d orbitals can distort a crystal far more than it really does."], "caution": "The crystal's structure or ground state is in some doubt; see the notes after the results.", "values": {"band_gap_eV": 1.66, "gap_type": "indirect", "valence_top_at": "near k = (0.25, 0.74, −0.03)", "conduction_bottom_at": "Γ", "least_direct_gap_eV": 1.73, "least_direct_gap_at": "near k = (0.2, 0.59, −0.05)", "sizes_of_the_largest_moments_within_atomic_spheres_μB": {"Cr": 1.71, "Co": 1.04, "O": 0.11}}, "structure": {"cell": {"a": 5.56, "b": 9.651, "c": 8.616, "beta": 90.52}, "sites": [["Co", "4a", 0, 0.0836, 0], ["Co", "4a", 0.0043, 0.4157, 0.4972], ["Co", "4a", 0.2508, 0.1678, 0.4997], ["Cr", "4a", 0.2507, 0.3322, 0.2197], ["O", "4a", 0.0013, 0.4145, 0.1078], ["O", "4a", 0.0037, 0.0831, 0.6066], ["O", "4a", 0.0286, 0.2579, 0.3731], ["O", "4a", 0.2479, 0.3348, 0.6092], ["O", "4a", 0.2491, 0.1664, 0.1087], ["O", "4a", 0.2528, 0.4806, 0.3727], ["O", "4a", 0.2536, 0.0012, 0.8907], ["O", "4a", 0.4713, 0.2597, 0.3764]], "relaxed_in": "r²SCAN+U (U = 2.3 eV on Co and 1 eV on Cr)", "starting_structure": "a calculated one from the Materials Project"}, "ground_state": {"method": "r²SCAN+U", "program": "dft", "energy_above_hull_meV_per_atom": 200, "band_gap_eV": 0.4, "magnetic_order": "antiferromagnetic", "kind_of_order_is_decided_in_this_method": false}, "notes_on_the_results": {"notes": ["The remaining notes are on the crystal's structure and ground state.", "The crystal's relaxation began in space group P6_3mc with 24 atoms in the primitive cell, and didn't keep that symmetry.", "The magnetic order is undecided, since the lowest states are too close to rank with confidence.", "The magnetic order is in doubt, since the runs that ranked the orders may have filled the orbitals differently."]}, "run_times": {"this_property": ["HSE06 single point with band energies (24 atoms, 30 k-points, bands at 6 k-points, spin-polarised): 2.7 min on 16 vCPUs (AMD EPYC)."]}}